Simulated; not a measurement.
{"property": "XPS core-level shifts at a defect", "host": "4H-SiC", "formula": "SiC", "space_group": "P6_3mc", "defect": "Al on a site of Si next to an interstitial F", "symbol": "Al_Si–F_i(0)", "charge": 0, "series": ["Core-level shifts of F in 4H-SiC", "Core-level shifts of Al in 4H-SiC", "Core-level shifts of the host's atoms around a guest on a site of Si next to an interstitial F in 4H-SiC"], "method": "Every value is calculated by DFT, and not measured, in the plane-wave PAW program VASP 6.6.1. The cell has 160 sites, on a lattice from r²SCAN in our DFT code, with one mean-value k-point, a cutoff of 410 eV and the PAW files Al_GW, C, F and Si_GW. The start is the lowest state of this charge in an earlier search of many sites, shapes and spins, in r²SCAN and HSE06. Its relaxation is in the meta-GGA r²SCAN, as a closed shell. That state's bonds, charges and core levels are used to choose at most three atoms, within 5.5 Å of the defect. On that structure, r²SCAN, the screened hybrid HSE06 and the GGA PBEsol give each one's binding energy as the difference of two total energies (ΔSCF), without and with a whole core hole. Its electron leaves the cell, the valence electrons relax, and the atoms and the other core electrons are held. The hole has no spin, and there is no spin–orbit coupling. Such an energy holds a constant of the PAW file, so only its shift is given, from a reference in the same supercell. Our own code aligns each cell with the perfect one by its far atoms' core levels, and takes out the potential of a charged defect's images, as Kumagai and Oba's point charges (Phys. Rev. B 89, 195205) in the crystal's calculated static permittivity. Bader charges are from critic2, with the smooth valence density summed in the whole density's basins, so they can differ from all-electron ones. The warm-ups start from neutral atoms' density, which in a charged cell draws a harmless warning from VASP's mixer (BRMIX).", "definitions": "A positive shift is to a higher binding energy. It's that between two peaks of one sample, with one Fermi level, in the limit of few defects. A defect that moves the Fermi level also moves all the peaks together, which isn't counted. A charged defect's own potential is counted, with no screening by free carriers or by a nearby defect of the other sign. The initial-state part is from the Kohn–Sham core level in the ground state, and the screening part is the rest, which is negative where the electrons screen the hole better than at the reference. The final state is the one that an SCF with a closed shell reached, and there are no satellites, widths or intensities. Few atoms lie beside a dilute defect, so a shift doesn't show that its peak could be seen. A small v is a vacancy.", "lab_check": "This method missed its lab check, whose mark was a mean miss of 25%. On 36 shifts of a host's atom with one or two known bonds changed, r²SCAN's mean miss was 0.63 eV, or 56% of the measured shifts' mean size (59% in HSE06 and 52% in PBEsol). Of the 34 that were measured at 0.3 eV or more, it gave 33 the right sign and 1 almost no shift, but it gave the smaller shift of Si–H in silicon the wrong sign. All are lines of O, C, Si, Ge or As, so no metal's line was checked, and none was measured at a lone defect in a bulk crystal. They are of the same bond at a surface, at an interface or in a film, where its strain, screening and charge differ. Our shift was too large in 13 of the 14 where our defect was charged (mostly O–H), and too small in 15 of the 22 where it was neutral. On 6 shifts between two forms of a guest, mostly in heavily doped or implanted samples, r²SCAN's mean miss was 2.55 eV (89%), with every sign right. Most of that miss is from two shifts in SiO₂ between forms of opposite charge, which it made about 2.5 times too large.", "known_error": "In our tests in r²SCAN, a cell about twice as large moved 35 shifts at 16 charged defects by a mean 0.02 eV (1.5% of their mean size) and at most 0.08, and 12 shifts at 6 neutral ones by a mean 0.04 eV (6%) and at most 0.15, at a deep defect in silicon. A cutoff of 600 eV with harder PAW files for the light elements moved 20 shifts by a mean 0.01 eV (0.7%). Like atoms' core levels in the perfect cells differ by up to 0.04 eV, and mostly by under 0.01, so a shift of under 0.1 eV means little. Searching 61 defects again, with three times the random moves, found a lower state at 7 of their 183 stable charges (4%).", "notes": ["In our tests on a few gas molecules, the frozen core of this PAW file for Al put two Al 2p shifts a mean 0.15 eV (12%) off all-electron ΔSCF's in PySCF."], "lines": [{"line": "F 1s", "atom": "F1", "which": "the defect's own F", "neighbours_in_r²SCAN": "1 C at 1.46 Å and 1 Al at 1.72 Å", "Bader_charge_in_r²SCAN_e": -0.79, "against": "the line of F_C(+1) in the same crystal", "shift_eV": {"r²SCAN": -0.46, "HSE06": -0.41, "PBEsol": -0.34}, "agreement_between_methods": "The three methods agree on the sign. They span 0.12 eV, or 30% of their mean size.", "parts_in_r²SCAN_eV": {"initial_state": -0.54, "screening": 0.08}, "alignment_and_images_included_in_r²SCAN_eV": -0.32, "reference_sites_in_r²SCAN": [{"neighbours": "2 Si at 1.79 to 1.80 Å", "Bader_charge_e": -0.99}]}, {"line": "Al 2p", "atom": "Al2", "which": "the defect's own Al", "neighbours_in_r²SCAN": "1 F at 1.72 Å, 3 C at 1.92 to 1.95 Å and 3 Si at 2.62 to 2.64 Å", "Bader_charge_in_r²SCAN_e": 2.36, "against": "the line of Al_Si(-1) in the same crystal", "shift_eV": {"r²SCAN": 1.24, "HSE06": 1.24, "PBEsol": 1.16}, "agreement_between_methods": "The three methods agree on the sign. They span 0.08 eV, or 7% of their mean size.", "parts_in_r²SCAN_eV": {"initial_state": 1.14, "screening": 0.1}, "alignment_and_images_included_in_r²SCAN_eV": 0.37, "reference_sites_in_r²SCAN": [{"neighbours": "4 C at 1.97 to 1.98 Å", "Bader_charge_e": 2.29}]}, {"line": "C 1s", "atom": "C3", "which": "the C whose bonds the defect changes most, or one of several such, which is on or near a site of its own, 1.5 Å from the nearest part of the defect", "neighbours_in_r²SCAN": "1 F at 1.46 Å and 3 Si at 1.86 to 1.88 Å", "Bader_charge_in_r²SCAN_e": -1.52, "against": "the line of C on the same kind of site in the perfect crystal", "shift_eV": {"r²SCAN": 2.11, "HSE06": 2.22, "PBEsol": 1.97}, "shift_from_the_mean_line_of_all_its_sites_eV": {"r²SCAN": 2.13, "HSE06": 2.24, "PBEsol": 2.0}, "agreement_between_methods": "The three methods agree on the sign. They span 0.25 eV, or 12% of their mean size.", "parts_in_r²SCAN_eV": {"initial_state": 1.82, "screening": 0.29}, "alignment_and_images_included_in_r²SCAN_eV": 0.02, "reference_sites_in_r²SCAN": [{"share": 0.5, "neighbours": "4 Si at 1.88 to 1.90 Å", "Bader_charge_e": -2.73, "shift_from_the_mean_eV": -0.03}, {"is_this_atom's": true, "share": 0.5, "neighbours": "4 Si at 1.89 Å", "Bader_charge_e": -2.73, "shift_from_the_mean_eV": 0.03}]}], "structure_in_r²SCAN": {"shape": "One F lies between the sites, with 1 C at 1.46 Å and 1 Al at 1.72 Å. One Al lies 0.75 Å from a 4-fold site of Si, with 1 F at 1.72 Å, 4 C at 1.92 to 2.36 Å and 3 Si at 2.62 to 2.64 Å. Those two atoms are 1.72 Å apart. The site of Si that holds Al is of kind 1 of 2, which has 4 C at 1.88 to 1.89 Å in the perfect crystal.", "largest_force_eV_per_Å": 0.02, "triplet_above_the_closed_shell_at_this_structure_and_k_point_eV": 2.93, "nearest_and_most_shifted_atoms": {"columns": "atom, x, y and z (Å from the defect's middle), Bader charge (e), and initial-state shift (eV; Al 2p, C 1s, F 1s and Si 2p) from its own site in the perfect crystal, or for one of the defect's own atoms from its reference", "rows": ["F1 0.042 -0.162 0.845 -0.79 -0.54", "Al2 -0.042 0.162 -0.845 +2.36 +1.14", "C3 -0.042 0.174 2.265 -1.52 +1.82", "C4 -1.702 1.130 -0.827 -2.80 -0.74", "C5 1.624 1.138 -0.838 -2.80 -0.79", "C6 -0.046 -1.792 -0.896 -2.77 -0.96", "C7 -0.044 0.170 -3.209 -2.77 +0.41", "Si8 1.566 -0.748 2.583 +2.75 +0.05", "Si9 -1.650 -0.747 2.557 +2.74 +0.02", "Si10 -1.661 1.102 -2.676 +2.74 -0.06", "Si11 1.576 1.106 -2.678 +2.74 -0.09", "Si12 -0.045 -1.709 -2.707 +2.75 -0.21", "Si13 -0.042 2.023 2.501 +2.74 +0.01", "C14 1.485 -2.466 1.797 -2.71 +0.15", "Si15 1.479 -2.493 -0.126 +2.74 -0.12", "C16 -1.570 -2.467 1.786 -2.71 +0.16", "Si17 -0.044 0.174 -5.128 +2.72 +0.21"]}, "references": {"Al_Si(-1)": "One Al lies on a 4-fold site of Si, with 4 C at 1.97 to 1.98 Å. The site of Si that holds Al is of kind 2 of 2, which has 4 C at 1.89 to 1.90 Å in the perfect crystal.", "F_C(+1)": "One F lies 0.86 Å from a 4-fold site of C, with 2 Si at 1.79 to 1.80 Å. The site of C that holds F is of kind 2 of 2, which has 4 Si at 1.89 Å in the perfect crystal."}, "primitive_cell_Å": ["3.0779 0.0000 0.0000", "-1.5390 2.6655 0.0000", "0.0000 0.0000 10.0772"], "supercell_matrix": [[0, 4, 0], [2, -1, -1], [-5, -2, 0]], "nearest_image_Å": 12.3}, "run_times": ["r²SCAN relaxation in VASP, with core levels and a triplet's single point, 3 runs (160 to 161 atoms): 237 to 634 s each on 16 vCPUs (AMD EPYC, Intel Xeon).", "r²SCAN relaxation of the perfect cell in VASP, with core levels and Bader charges (160 atoms): 369 s on 16 vCPUs (AMD EPYC).", "r²SCAN single point in VASP, and its Bader charges in critic2, 4 runs (160 to 161 atoms): 179 to 369 s each on 16 vCPUs (AMD EPYC, Intel Xeon).", "r²SCAN single points without a core hole and with each, in VASP, from a semilocal warm-up, 4 runs (160 to 161 atoms): 347 to 752 s each on 16 vCPUs (AMD EPYC, Intel Xeon).", "HSE06 single point without a core hole, in VASP, from a semilocal warm-up, 4 runs (160 to 161 atoms): 336 to 800 s each on 16 vCPUs (AMD EPYC, Intel Xeon).", "HSE06 single point with a core hole, in VASP, from a semilocal warm-up, 7 runs (160 to 161 atoms): 442 to 755 s each on 16 vCPUs (AMD EPYC, Intel Xeon).", "PBEsol single points without a core hole and with each, in VASP, from a semilocal warm-up, 4 runs (160 to 161 atoms): 165 to 276 s each on 16 vCPUs (AMD EPYC, Intel Xeon).", "PBEsol single point without a core hole, in VASP, from a semilocal warm-up (160 atoms): 72 s on 16 vCPUs (AMD EPYC)."]}